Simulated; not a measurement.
{"formula": "Cr2Ti3V(PO4)6", "space_group": "P1", "property": "relaxed structure and formation energy", "method": {"name": "r²SCAN+U (U = 1 eV on Cr, 1.4 eV on Ti and 1 eV on V)", "program": "dft", "known_error": "On oxides and halides with a U in our tests, it missed measured formation enthalpies by 0.03 eV per atom and volumes by 1% on average. Its competing phases and elements may have used any of our builds. Put on one zero, their energies agreed within 0.13 meV per atom in nine of ten, but about one magnetic run in fifty ended in another state."}, "notes": ["A learned potential took the relaxation's first steps, and DFT finished it. No distortion of lower symmetry was looked for, except any that an order of spins or orbitals brings, so the crystal may be unstable against one.", "The hull is built from a list of measured and predicted phases of these elements, in the same method. Most of those were relaxed by a learned potential and then loosely by DFT, which in a few left the potential's cell as it was.", "The energies of the metals with a U, and of O₂, F₂ and Cl₂, each have a shift that is fitted to measured formation enthalpies.", "A label such as Cr1 counts that element's sites, in the structure's order.", "The formation energy is relative to Cr's fitted energy, Ti's fitted energy, V's fitted energy, black P (measured enthalpies usually start from red P or else from white P, which lies higher) and O₂'s fitted energy.", "In our tests on oxides, the gap in r²SCAN with a U missed measured ones by 0.5 eV on average, and was about as often too wide as too narrow.", "r²SCAN+U can choose the wrong magnetic order, or give one to a crystal that really has none.", "With a U, an order of the d orbitals can distort a crystal far more than it really does."], "caution": "Some of these results are doubtful; see the notes after them.", "values": {"formation_energy_eV_per_atom": -2.659, "energy_above_hull_meV_per_atom": 35, "band_gap_eV": 0.8, "gap_is_direct": true, "least_direct_gap_eV": 0.8, "density_g_per_cm3": 3.24, "volume_Å3_per_atom": 12.36, "magnetic_order": "ferrimagnetic", "kind_of_order_is_decided_in_this_method": false, "net_moment_μB_per_formula_unit": 5.0, "dimensions_of_bonding": 3, "is_polar": true, "nearest_neighbours_Å": {"P–O": 1.5, "Ti–O": 1.86, "V–O": 1.94, "Cr–O": 2.11}, "neighbours": {"Cr1": "6 O at 2.11 to 2.40 Å", "Cr2": "6 O (4 at 2.12 to 2.15 and 2 at 2.43 to 2.44 Å)", "Ti1": "6 O at 1.97 to 2.15 Å [TiO₆ octahedron, angles 76 to 100°]", "Ti2 and Ti3": "6 O at 1.86 to 2.12 Å [TiO₆ octahedron, uneven bonds, angles 74 to 99°]", "V": "6 O at 1.94 to 2.11 Å [VO₆ octahedron, angles 76 to 98°]", "P1, P2, P3, P4, P5 and P6": "4 O at 1.50 to 1.57 Å", "O1, O16 and O20": "1 P at 1.50 to 1.51 Å and 1 V at 1.94 to 1.99 Å (P–O–V 151 to 154°)", "O2, O6, O7, O10, O15 and O19": "1 P at 1.54 to 1.57 Å, 1 Cr at 2.11 to 2.15 Å and 1 Ti at 2.05 to 2.15 Å", "O3 and O23": "1 P at 1.53 to 1.54 Å, 1 V at 1.97 to 2.11 Å and 1 Cr at 2.13 to 2.38 Å", "O4, O5, O8, O9, O12, O13, O17, O21 and O24": "1 P at 1.50 to 1.55 Å and 1 Ti at 1.86 to 2.00 Å (P–O–Ti 151 to 158°)", "O11, O14 and O22": "1 P at 1.53 to 1.54 Å, 1 Ti at 1.96 to 2.00 Å (P–O–Ti 136 to 140°) and 1 Cr at 2.40 to 2.44 Å", "O18": "1 P at 1.54 Å, 1 V at 2.07 Å and 1 Cr at 2.11 Å"}, "shortest_distances_of_other_pairs_Å": {"Cr–Ti": 2.94, "Cr–V": 2.96}, "lowest_mixture_of_other_formulas": [{"formula": "TiPO4", "space_group": "Cmcm", "share_of_atoms": 0.5, "formation_energy_eV_per_atom": -2.883, "structure_is_from": "the Materials Project"}, {"formula": "CrPO4", "space_group": "Imma", "share_of_atoms": 0.333, "formation_energy_eV_per_atom": -2.47, "structure_is_from": "the Materials Project"}, {"formula": "VPO4", "space_group": "Cmcm", "share_of_atoms": 0.167, "formation_energy_eV_per_atom": -2.574, "structure_is_from": "the Materials Project"}], "energy_above_that_mixture_meV_per_atom": 35}, "structure": {"cell": {"a": 8.438, "b": 8.452, "c": 8.61, "alpha": 118.25, "beta": 91.67, "gamma": 119.09}, "sites": [["Cr", "1a", 0, 0, 0], ["Cr", "1a", 0.4971, 0.0002, 0.4999], ["Ti", "1a", 0.1375, 0.7146, 0.8584], ["Ti", "1a", 0.3534, 0.2955, 0.6479], ["Ti", "1a", 0.6427, 0.7072, 0.3529], ["V", "1a", 0.8591, 0.2839, 0.1389], ["P", "1a", 0.0442, 0.7938, 0.2545], ["P", "1a", 0.2495, 0.5169, 0.4633], ["P", "1a", 0.4531, 0.2119, 0.963], ["P", "1a", 0.5486, 0.7935, 0.0381], ["P", "1a", 0.7423, 0.48, 0.5309], ["P", "1a", 0.95, 0.2049, 0.7476], ["O", "1a", 0.0078, 0.5759, 0.1897], ["O", "1a", 0.0476, 0.8303, 0.0948], ["O", "1a", 0.0892, 0.3352, 0.2734], ["O", "1a", 0.1112, 0.1914, 0.6764], ["O", "1a", 0.1949, 0.6385, 0.6192], ["O", "1a", 0.2404, 0.9746, 0.4173], ["O", "1a", 0.2574, 0.0418, 0.954], ["O", "1a", 0.3204, 0.4029, 0.5113], ["O", "1a", 0.3908, 0.8234, 0.0077], ["O", "1a", 0.4119, 0.6885, 0.436], ["O", "1a", 0.4264, 0.1872, 0.7737], ["O", "1a", 0.4965, 0.5695, 0.8767], ["O", "1a", 0.5048, 0.4361, 0.1228], ["O", "1a", 0.5726, 0.8168, 0.2268], ["O", "1a", 0.5801, 0.3094, 0.5598], ["O", "1a", 0.6117, 0.182, 0.991], ["O", "1a", 0.6702, 0.595, 0.4855], ["O", "1a", 0.745, 0.9641, 0.0482], ["O", "1a", 0.7538, 0.0229, 0.5844], ["O", "1a", 0.7936, 0.3574, 0.3729], ["O", "1a", 0.8854, 0.8124, 0.3268], ["O", "1a", 0.9029, 0.661, 0.7203], ["O", "1a", 0.9495, 0.1693, 0.9074], ["O", "1a", 0.9818, 0.4206, 0.8112]], "relaxed_in": "r²SCAN+U (U = 1 eV on Cr, 1.4 eV on Ti and 1 eV on V)", "before_relaxation": {"source": "a calculated one from the Materials Project", "space_group": "R3", "cell": {"a": 8.64, "c": 21.476}, "sites": [["Cr", "3a", 0, 0, 0], ["Cr", "3a", 0, 0, 0.4997], ["Ti", "3a", 0, 0, 0.1446], ["Ti", "3a", 0, 0, 0.3545], ["Ti", "3a", 0, 0, 0.8537], ["V", "3a", 0, 0, 0.6428], ["P", "9b", 0.0004, 0.7081, 0.2491], ["P", "9b", 0.0412, 0.3739, 0.4163], ["O", "9b", 0.0002, 0.8134, 0.1912], ["O", "9b", 0.0059, 0.2012, 0.6908], ["O", "9b", 0.0208, 0.1838, 0.4206], ["O", "9b", 0.0244, 0.8375, 0.9187], ["O", "9b", 0.1471, 0.4761, 0.4756], ["O", "9b", 0.1466, 0.6699, 0.9749], ["O", "9b", 0.1674, 0.4835, 0.7499], ["O", "9b", 0.1675, 0.6895, 0.2443]]}}, "notes_on_the_results": {"notes": ["The crystal's relaxation began in space group R3 with 36 atoms in the primitive cell, and didn't keep that symmetry.", "Through its 6 O, Cr1 shares faces with 1 Ti and 1 V, and corners with 6 P. Through its 6 O, Cr2 shares faces with 2 Ti, and corners with 6 P. Through its 6 O, each Ti shares a face with 1 Cr, and corners with 6 P. Through its 6 O, V shares a face with 1 Cr, and corners with 6 P. Through its 4 O, each P shares corners with 2 Cr, 3 Ti and 1 V.", "No other structure of this formula was found to lie lower.", "The magnetic order is undecided, since the lowest states are too close to rank with confidence.", "Occupations of the d shells' natural orbitals, out of 1 for each spin, with U = 1 eV on Cr and 1.4 eV on Ti and 1 eV on V: Cr2, majority 0.99 × 2, 0.98, 0.96, 0.19 and minority 0.13, 0.07, 0.03 × 2, 0.02; Cr1, majority 0.99, 0.98 × 2, 0.97, 0.18 and minority 0.13, 0.08, 0.05, 0.03, 0.02; Ti2, majority 0.27, 0.26, 0.19, 0.17, 0.16 and minority 0.27, 0.26, 0.18, 0.17, 0.14; Ti1, majority 0.94, 0.22, 0.19, 0.11, 0.10 and minority 0.20, 0.18, 0.10, 0.09, 0.07. Other sites are left out.", "The electrons with a U may settle in several states, and this is the lowest that a search found in this cell. The orbitals with a U have less symmetry than the starting structure, and the atoms were free to follow.", "The band gap is direct, at the zone-boundary point k = (0, 0.5, 0). Both edges of the gap belong to the minority spin. The valence bands are as high at the zone-boundary point k = (0.5, −0.5, 0), to within 0.01 eV. The conduction bands are as low at a point near k = (0.19, 0, −0.56), to within 0.01 eV. Here k is in the reciprocal axes of the conventional cell."]}, "run_times": {"relaxation_and_ground_state": ["The learned potential PET-OMat, first guess at the structure, which DFT may not use (36 atoms): 15 s on 4 vCPUs (AMD EPYC).", "r²SCAN+U single point, 5 runs (36 atoms, 3×3×3 k-mesh, spin-polarised): 79 s to 8.3 min each on 16 vCPUs (AMD EPYC), summing to 26 min.", "r²SCAN+U search for the lowest filling of the orbitals, 3 runs (36 atoms, spin-polarised, light settings): from 6.4 min (8 k-points) to 29 min (9 k-points) on 4 vCPUs (AMD EPYC), summing to 43 min.", "r²SCAN+U single point, 78 runs (spin-polarised): from 22 s (36 atoms, 3×3×3 k-mesh, light settings) to 6.4 min (36 atoms, 192 k-points) on 16 vCPUs, summing to 2.5 h.", "r²SCAN+U relaxation, 4 runs (spin-polarised): from 3.0 min (36 atoms, 48 k-points, 8 steps) to 13 min (36 atoms, 98 k-points, 20 steps) on 16 vCPUs (AMD EPYC), summing to 27 min.", "r²SCAN+U single point with band energies, 2 runs (36 atoms, 144 k-points, spin-polarised): 3.5 min (bands at 92 k-points) and 4.8 min (bands at 199 k-points) on 16 vCPUs (AMD EPYC).", "Together these used 59 vCPU-hours."]}}